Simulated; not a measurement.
{"formula": "Y2Cu3ZnGa4", "space_group": "P-4m2", "property": "electric field gradients and quadrupole couplings", "method": {"name": "r²SCAN", "program": "dft", "known_error": "In our tests on 74 crystals, 83 quadrupole couplings of various elements lay typically 10% from the measured ones, and within 25% four times in five, though small ones can be far off."}, "notes": ["The gradients are for atoms at rest. Vzz is the tensor's principal value of largest size. A coupling is the size of eQVzz/h, for the isotope's tabulated quadrupole moment Q (Stone, IAEA, INDC(NDS)-0833, 2021). A site's number counts its element's sites in the structure's order."], "caution": "Some of these results are doubtful; see the notes after them.", "values": {"sites": {"Y": {"Vzz_1e21_V_per_m2": 3.92, "asymmetry": 0.18}, "Cu1": {"Vzz_1e21_V_per_m2": -0.95, "asymmetry": 0.0, "Vzz_axis": "along c", "isotope": "63Cu", "quadrupole_coupling_size_MHz": 5.03, "highest_NQR_line_MHz": 2.52}, "Cu2": {"Vzz_1e21_V_per_m2": 0.36, "asymmetry": 0.12, "Vzz_axis": "along c (towards a neighbouring Ga)", "isotope": "63Cu", "quadrupole_coupling_size_MHz": 1.94, "highest_NQR_line_MHz": 0.971}, "Zn": {"Vzz_1e21_V_per_m2": -1.53, "asymmetry": 0.0, "isotope": "67Zn", "quadrupole_coupling_size_MHz": 4.51, "highest_NQR_line_MHz": 1.35}, "Ga1": {"Vzz_1e21_V_per_m2": -4.13, "asymmetry": 0.0, "isotope": "69Ga", "quadrupole_coupling_size_MHz": 17.1, "highest_NQR_line_MHz": 8.55}, "Ga2": {"Vzz_1e21_V_per_m2": -3.99, "asymmetry": 0.0, "isotope": "69Ga", "quadrupole_coupling_size_MHz": 16.5, "highest_NQR_line_MHz": 8.24}, "Ga3": {"Vzz_1e21_V_per_m2": 0.8, "asymmetry": 0.63, "isotope": "69Ga", "quadrupole_coupling_size_MHz": 3.33, "highest_NQR_line_MHz": 1.77}}}, "structure": {"cell": {"a": 4.086, "c": 10.2}, "sites": [["Y", "2g", 0, 0.5, 0.2513], ["Cu", "1a", 0, 0, 0], ["Cu", "2g", 0, 0.5, 0.6313], ["Zn", "1b", 0.5, 0.5, 0], ["Ga", "1c", 0.5, 0.5, 0.5], ["Ga", "1d", 0, 0, 0.5], ["Ga", "2g", 0, 0.5, 0.8618]], "relaxed_in": "r²SCAN", "starting_structure": "a calculated one from the Alexandria database"}, "ground_state": {"method": "r²SCAN", "program": "dft", "energy_above_hull_meV_per_atom": 0, "magnetic_order": "none"}, "notes_on_the_results": {"notes": ["At Cu1, a coarser mesh of k-points changes the gradient by 6%.", "At Cu2, a coarser mesh of k-points changes the gradient by 21%.", "By Löwdin's projections, Cu1's d orbitals hold 9.71 electrons, and dxy + dx²−y² − (dxz + dyz)/2 − dz² is +0.02, with z along the axis of Vzz; Cu2's d orbitals hold 9.68 electrons, and dxy + dx²−y² − (dxz + dyz)/2 − dz² is 0.00, with z along the axis of Vzz. These counts move charge from anions to cations, so they compare only between sites with like neighbours, and to about 0.03 electron. A positive imbalance makes Vzz more positive, but uneven p orbitals, which aren't counted, often outweigh it.", "At Y, Zn, Ga1, Ga2 and Ga3, a coarser mesh of k-points may change the gradient by up to a quarter, or by 0.04 × 10²¹ V/m² where it is small."]}, "run_times": {"this_property": ["r²SCAN single point with electric field gradients, 2 runs (10 atoms): 23 s (1,152 k-points) and 36 s (2,312 k-points) on 16 vCPUs (AMD EPYC).", "r²SCAN single point (10 atoms, 576 k-points): 60 s on 4 vCPUs (AMD EPYC).", "Together these used 20 vCPU-minutes."]}}